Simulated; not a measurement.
{"formula": "MnRh5Se8", "space_group": "F-43m", "property": "band gap and magnetic moments under pressure", "method": {"name": "r²SCAN, from cells of slightly less and more volume with the shape and atoms relaxed, at 0 K", "program": "dft", "known_error": "In our tests of r²SCAN on nine mostly stiff crystals without moments, the gap's dE/d ln V was on average 1.0 eV from the measured one and its dE/dP 7 meV per GPa, though a soft crystal's error per GPa can be many times that, and those tests say nothing of a magnet's slopes."}, "notes": ["The remaining notes are on the crystal's structure and ground state.", "r²SCAN can choose the wrong magnetic order, or give one to a crystal that really has none."], "caution": "Some of these results are doubtful; see the notes after them.", "structure": {"cell": {"a": 10.426}, "sites": [["Mn", "4a", 0, 0, 0], ["Rh", "4c", 0.25, 0.25, 0.25], ["Rh", "16e", 0.6245, 0.6245, 0.6245], ["Se", "16e", 0.386, 0.386, 0.386], ["Se", "16e", 0.8633, 0.8633, 0.8633]], "relaxed_in": "r²SCAN", "starting_structure": "a calculated one from the Alexandria database"}, "values": {"gap_slope_with_pressure_meV_per_GPa": -14.6, "gap_slope_with_log_volume_eV": 1.37, "least_direct_gap_slope_with_log_volume_eV": null, "log_moment_slope_with_log_volume": 0.88, "hydrostatic_bulk_modulus_GPa": 93.6}, "ground_state": {"method": "r²SCAN", "program": "dft", "energy_above_hull_meV_per_atom": 42, "band_gap_eV": 0.11, "magnetic_order": "ferrimagnetic"}, "notes_on_the_results": {"notes": ["With 1% less and more volume (steps of 0.01 in ln V), and the shape and atoms relaxed, in the same magnetic order, the pressure changes by +0.96 and −0.91 GPa, which is a bulk modulus of 93.6 GPa.", "The r²SCAN gap changes by −13 meV when squeezed and by +14 meV when stretched, so dE/d ln V is 1.37 eV and dE/dP is −14.6 meV per GPa.", "The least direct gap changes by −23 meV when squeezed and by +19 meV when stretched. Those make no single slope. The squeezed side alone gives a dE/d ln V of 2.34 eV and the stretched side 1.93, and neither counts as a result.", "The integral of the spin density's size, which is 0.49 μB per atom, changes by −0.90% when squeezed and by +0.86% when stretched, so d ln m/d ln V is 0.88. The net moment doesn't change.", "The remaining notes are on the crystal's structure and ground state.", "Calculated moments can open a gap as narrow as this crystal's in one that is really a metal, as r²SCAN's do in TaSe₂, though a real gap may also be wider.", "The ground state leaves out spin–orbit coupling, which is strong on Rh, and can change or remove the moments, and with them the order and any gap."]}, "run_times": {"this_property": ["r²SCAN relaxation in a fixed cell, 3 runs (14 atoms, 5×5×5 k-mesh, spin-polarised): from 8 s (1 step) to 33 s (4 steps) on 16 vCPUs, summing to 54 s.", "r²SCAN single point with band energies, 2 runs (14 atoms, 5×5×5 k-mesh, bands at 35 k-points, spin-polarised): 21 to 48 s each on 16 vCPUs (Intel Xeon).", "Together these used 33 vCPU-minutes."]}}